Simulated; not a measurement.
{"formula": "Nb6CoSn2", "space_group": "P-62m", "property": "Bader charges", "method": {"name": "r²SCAN, with Bader's analysis of the density", "program": "our DFT code", "known_error": "In our tests on over 100 crystals, our DFT code's and VASP's mean charges of an element differed by 0.01 e in the median, and by about 0.3 e at most, in perchlorates, where our DFT code's match a calculation with all the electrons."}, "notes": ["Sites are numbered by element in the order of the structure's list, and are given only where an element's atoms differ by 0.05 e or more.", "A Bader charge is not an oxidation state: in a salt it's usually smaller, and in an alloy it also counts how the atoms share the space.", "Our own script averages the atoms' charges, and gives any maximum of the density on a bond between two like atoms of a non-metal or metalloid to those atoms.", "Electrons between the atoms, as in an electride, count as an atom's unless the density has a maximum there.", "The values leave out spin–orbit coupling.", "The remaining notes are on the crystal's structure and ground state.", "r²SCAN puts the magnetic metals Cr, Fe and Co too low in energy beside many of their compounds, so one that has been made can seem unstable, most of all where that element is among its competing phases."], "caution": "The crystal's structure or ground state is in some doubt; see the notes after the results.", "structure": {"cell": {"a": 7.413, "c": 3.449}, "sites": [["Nb", "3f", 0.3864, 0, 0], ["Nb", "3g", 0.759, 0, 0.5], ["Co", "1a", 0, 0, 0], ["Sn", "2d", "1/3", "2/3", 0.5]], "relaxed_in": "r²SCAN", "starting_structure": "a calculated one from the Alexandria database"}, "values": {"mean_charges_e": {"Nb": 0.62, "Co": -1.49, "Sn": -1.11}, "charges_of_unlike_sites_e": {"Nb1": 0.57, "Nb2": 0.66}, "mean_basin_volumes_Å3": {"Nb": 17.0, "Co": 15.7, "Sn": 23.3}}, "ground_state": {"method": "r²SCAN", "program": "our DFT code", "energy_above_hull_meV_per_atom": 104, "magnetic_order": "antiferromagnetic"}, "notes_on_the_results": {"notes": ["The remaining notes are on the crystal's structure and ground state.", "DFT often gives a metal weak moments that the real one lacks, so this one's may not be real."]}, "run_times": {"this_property": ["Our DFT code, r²SCAN single point with Bader charges (18 atoms, 7×7×7 k-mesh, spin-polarised): 2.4 min on 16 vCPUs (Intel Xeon)."]}}